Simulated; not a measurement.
{"property": "capture of carriers at a defect's level", "host": "β-Si₃N₄", "formula": "Si3N4", "space_group": "P6_3/m", "defect": "P on a site of N", "symbol": "P_N", "level": "(+1/0)", "lies_on": "site 1 of N's 2 kinds (3 Si at a mean 1.73 Å in the crystal)", "method": "Every value is calculated by DFT, and not measured, in our plane-wave PAW DFT code. Each is under its method's name: the screened hybrid HSE06; DD-r²SCAN, which is r²SCAN with a share of 1/ε∞ = 0.248 of unscreened exact exchange; the middle-range hybrid HISS; or plain r²SCAN, whose gap is too narrow. The cell has 168 sites, on r²SCAN's lattice, with one mean-value k-point and smooth cutoffs centred on 480 eV (HSE06 and HISS) and 510 eV (DD-r²SCAN and r²SCAN). Each charge's start came from a search of many sites, shapes and spins in r²SCAN and HSE06. HSE06 relaxed those starts. To find two states that a downhill path joins, one charge's structure is then given the other charge and relaxed. Each method relaxed both states at those spins, and followed each along the line through the minima, with closed shells kept unpolarised. Lower electronic states were searched for at both minima's structures, and not at the other points. The points take a looser SCF tolerance than the default, which moved a test's energy by under 0.2 meV. Where the carrier leaves its orbital on the defect, the difference of the two curves is extended as a straight line. Levels have Kumagai and Oba's correction (Phys. Rev. B 89, 195205), and count from that method's own band edges. The ions beyond the cell are added, as a second vibration that a point charge displaces, to the relaxation energies, Huang–Rhys factors, light, barriers and cross-sections. Cross-sections follow Alkauskas, Yan and Van de Walle (Phys. Rev. B 90, 075202), on each method's anharmonic curves. All take HSE06's electron–phonon coupling with the bands within 26 meV of the edge, uncorrected for the cell's charge, and a point charge's Sommerfeld factor at HSE06's harmonic mean mass. That analysis is by our own code. There is no spin–orbit coupling, dispersion term, vibrational entropy or narrowing of the gap by vibrations.", "lab_check": {"result": "This kind missed most of the marks that were set before it was compared with measurements. Only its levels passed. The figures are HSE06's, mostly for Si, Ge and GaN, and no gate oxide or silicon nitride was checked.", "levels": "Passed in HSE06 and DD-r²SCAN, and missed in the other two. 55 of 57 were found, and missed by 0.13 eV on average (10% of the gap), and by up to 0.67. DD-r²SCAN's missed by 0.13, HISS's by 0.18 and r²SCAN's by 0.28. Differences within a host missed by 0.14 eV, which is 90% of their mean size, though those over 0.2 eV had the right sign in 93% of pairs. The only three in oxides (Ga₂O₃ and ZnO) were all about 0.4 eV too shallow (34 to 71% of their depth). HSE06's gaps of GaN and AlN are 8% too narrow, and the other hybrids' 5 to 16% too wide. Oxides' gaps may be further off.", "relaxation_energies": "Missed. 20 were too large by 0.17 eV on average (53% of the measured mean), as an offset and not a factor, and the other hybrids' were larger still. In GaN about 0.07 eV of that comes from how the measured ones are defined. Changes within a host were good to 28%, and those over 0.1 eV had the right sign in 96% of pairs. Ten phonon energies were 37% too low, largely as they leave out the ions beyond the cell.", "light": "Missed. All 16 energies were too low, by 0.45 eV on average (17%; DD-r²SCAN's missed by 12% and HISS's by 11%) and by up to 1.3 in ZnO, though changes over 0.2 eV within a host all had the right sign. Ten widths in GaN were within 11% on average, but their order was unreliable.", "cross_sections": "Missed badly. 30 of 44 got a value. The 16 that release under three times their relaxation energy were off by a median factor of 10, and by up to 10⁵. The other 14 were off by a median factor of about 6,000, and by up to 10¹⁰ or more, nearly all too low, as were all 7 at attractive centres.", "barriers": "Missed. The cross-sections' own had a value for only 11, which missed by 0.02 eV on average, or as much as their size. Of the 16 classical barriers on the curves, 8 were under 0.1 eV, and the rest were 0.12 to 2.3 eV. So a high barrier or a small cross-section here doesn't show that the real capture is slow."}, "known_error": "A random sample, of 69 levels of 25 defects, was repeated in HSE06 in a cell about twice as large, at one k-point. In gaps over 2 eV the levels moved by 0.3% of the gap on average, the relaxation energies by 1.5% of their mean and the barriers by 5% of theirs. In narrower gaps those were 1.3%, 7% and 27%, the last mostly in a few cases. Cross-sections typically moved under twofold, but at worst by over 10⁵ (in Ge). By the later, fuller set of those repeats, about one in nine distances between the minima, and one in seven Huang–Rhys factors, moved by 10% or more. Searching 26 crossings in all coordinates changed their barriers by about 20% of their mean, and lowered 5 by over 0.1 eV. In a small cell, VASP's HSE06 repeated 172 sums of the two relaxation energies to 0.3% of their mean in the wider gaps, and to 0.5% in the narrower. In one more it ended in another electronic state, and was 55% higher. A barrier that rests on an extended curve is rough. Searching 47 defects again, with three times the random moves, found a state that was over 0.1 eV lower at 5 of their 154 stable charges (3%), all in oxides.", "definitions": "Q is the mass-weighted distance along the straight line from the higher charge's minimum (x = 0) to the lower's (x = 1). A charge's relaxation energy is its energy at the other's structure above its own minimum. Its phonon energy is from the cell's curvature along Q about that minimum, and its Huang–Rhys factor counts the phonons in its relaxation. A barrier on the curves is the least classical energy at which the two states meet, with the carrier at its band's edge. Tunnelling or a crossing off the line can make a real activation energy far lower, and a repulsive centre's field adds to it. Marcus's is (released − λ)²/4λ, for the mean relaxation energy λ, where the two are within twofold. A capture is inverted if it releases more than the final charge's relaxation energy. Light's energies are vertical ones, between the level and that band's edge. They're given where they lie in the gap and both charges keep the carrier on the defect, and don't show that it glows. A width is at half height, for a Gaussian. It takes one vibration along the line for all those in the cell, and so is narrower than they would give wherever soft and stiff ones both take part. A cross-section is for direct capture by many phonons alone, into one final structure, and is the coefficient over √(3kT/m), with the density-of-states mass. It leaves out capture through excited or hydrogen-like states, other vibrations, Auger capture and light, so a real one can be far larger. The carrier is taken to be in its band, though many oxides trap holes by themselves. A host's atom between the sites, with an empty site beside it, has sometimes just swung aside by about 1 Å, with its bonds whole. A small v is a vacancy.", "notes_with_values_in_HSE06_unless_they_name_another_method": ["Some of these results are doubtful; see the notes after them."], "band_gap_eV": {"HSE06": 5.77, "DD-r²SCAN": 6.95, "HISS": 6.62, "r²SCAN": 4.99}, "level_above_valence_band_eV": {"HSE06": 1.99, "DD-r²SCAN": 2.59, "HISS": 2.5, "r²SCAN": 1.46}, "distance_between_the_minima_u½Å": {"HSE06": 1.07, "DD-r²SCAN": 1.05, "HISS": 1.04, "r²SCAN": 1.04}, "longest_move_of_an_atom_Å": {"HSE06": 0.15, "DD-r²SCAN": 0.14, "HISS": 0.14, "r²SCAN": 0.14}, "part_of_each_relaxation_energy_from_ions_beyond_the_cell_eV": 0.21, "states": [{"charge": 1, "net_spin_μB": 1, "structure_in_HSE06": "One P lies on a 3-fold site of N, with 3 Si at 2.13 Å.", "relaxation_energy_eV": {"HSE06": 0.75, "DD-r²SCAN": 0.77, "HISS": 0.79, "r²SCAN": 0.71}, "phonon_energy_meV": {"HSE06": 63, "DD-r²SCAN": 66, "HISS": 67, "r²SCAN": 63}, "Huang_Rhys_factor": {"HSE06": 10.0, "DD-r²SCAN": 10.0, "HISS": 10.0, "r²SCAN": 9.6}}, {"charge": 0, "net_spin_μB": 0, "structure_in_HSE06": "One P lies on a 3-fold site of N, with 3 Si at 2.07 Å.", "relaxation_energy_eV": {"HSE06": 0.8, "DD-r²SCAN": 0.83, "HISS": 0.84, "r²SCAN": 0.77}, "phonon_energy_meV": {"HSE06": 66, "DD-r²SCAN": 69, "HISS": 70, "r²SCAN": 66}, "Huang_Rhys_factor": {"HSE06": 11.0, "DD-r²SCAN": 11.0, "HISS": 11.0, "r²SCAN": 10.0}}], "electron_capture": {"reaction": "P_N(+1) + e⁻ → P_N(0)", "centre": "attractive", "energy_released_eV": {"HSE06": 3.78, "DD-r²SCAN": 4.36, "HISS": 4.13, "r²SCAN": 3.53}, "barrier_on_the_curves_eV": {"HSE06": "over 2.5", "DD-r²SCAN": "over 2.5", "HISS": "over 2.5"}, "Marcus's_barrier_eV": {"HSE06": "over 2.5", "DD-r²SCAN": "over 2.5", "HISS": "over 2.5", "r²SCAN": "over 2.5"}, "emitted_light_eV": {"HSE06": 2.97, "DD-r²SCAN": 3.54, "HISS": 3.28, "r²SCAN": 2.76}, "its_width_at_0_K_eV": {"HSE06": 0.61, "DD-r²SCAN": 0.63, "HISS": 0.64, "r²SCAN": 0.6}, "absorbed_light_that_frees_the_carrier_eV": {"HSE06": 4.52, "DD-r²SCAN": 5.14, "HISS": 4.92, "r²SCAN": 4.24}, "doubts_on_the_cross_section": "In HSE06 the capture releases over three times its relaxation energy, where one vibration gives far too little, and other routes usually take over. The coupling along the line is very weak, as it is where symmetry forbids it, so other vibrations, or a band just past the edge, may carry the capture. An attractive centre often captures much faster through its hydrogen-like states.", "direct_multiphonon_cross_section_at_300_K_cm²": {"HSE06": "under 1e-24", "DD-r²SCAN": "under 1e-24", "HISS": "under 1e-24", "r²SCAN": "under 1e-24"}, "in_HSE06": {"coupling_eV_per_u½Å": 0.0018, "coupling_taken_at": "P_N(0)", "Sommerfeld_factor_at_300_K": 14.0}}, "hole_capture": {"reaction": "P_N(0) + h⁺ → P_N(+1)", "centre": "neutral", "energy_released_eV": {"HSE06": 1.99, "DD-r²SCAN": 2.59, "HISS": 2.5, "r²SCAN": 1.46}, "Marcus's_barrier_eV": {"HSE06": 0.48, "DD-r²SCAN": 0.99, "HISS": 0.86, "r²SCAN": 0.17}, "emitted_light_eV": {"HSE06": 1.25, "DD-r²SCAN": 1.81, "HISS": 1.71, "r²SCAN": 0.75}, "its_width_at_0_K_eV": {"HSE06": 0.57, "DD-r²SCAN": 0.59, "HISS": 0.6, "r²SCAN": 0.55}, "absorbed_light_that_frees_the_carrier_eV": {"HSE06": 2.8, "DD-r²SCAN": 3.41, "HISS": 3.34, "r²SCAN": 2.23}, "direct_multiphonon_cross_section_at_300_K_cm²": {"HSE06": 2e-18, "DD-r²SCAN": 2.7e-21, "HISS": 1.5e-20, "r²SCAN": 1.9e-16}, "its_range_among_the_hybrids_in_decades": 2.9, "in_HSE06": {"coupling_eV_per_u½Å": 0.045, "coupling_taken_at": "P_N(+1)", "Sommerfeld_factor_at_300_K": 1.0, "coefficient_at_300_K_cm³_per_s": 2.3e-11, "cross_section_cm²": {"150 K": 2e-18, "450 K": 3.1e-18}, "its_activation_energy_near_300_K_eV": 0.02}}, "agreement_between_methods": {"the_level_lies": {"in the gap's lower half": "HSE06, DD-r²SCAN, HISS and r²SCAN"}, "the_lower_barrier_on_the_curves_is": {"the hole's": "HSE06, DD-r²SCAN, HISS and r²SCAN"}, "the_electron's_capture_is": {"inverted": "HSE06, DD-r²SCAN, HISS and r²SCAN"}, "the_hole's_capture_is": {"inverted": "HSE06, DD-r²SCAN, HISS and r²SCAN"}, "range_of_λ_among_the_hybrids_as_percent_of_its_mean": 5}, "atoms_in_HSE06": {"orbital_that_takes_the_carrier": "By Löwdin's projections at x = 0.5 and one k-point, which can make like atoms differ, it has 64% on P1 (mostly p), 9% on N1 (mostly p) and 9% on N2 (mostly p), and 0% on the half of the atoms that is furthest from the defect.", "bonds_and_near_distances_that_change_most_Å_from_+1_to_0": ["Si3–P1 2.125 → 2.067", "Si2–P1 2.125 → 2.067", "Si1–P1 2.125 → 2.067", "Si6–N2 1.764 → 1.745", "Si5–N2 1.764 → 1.745", "Si4–N1 1.764 → 1.745"], "columns": "atom | place at x = 0, in Å from the defect's middle | move to x = 1, in Å | moments at x = 0 and 1, in μB | Bader charges likewise", "nearest_atoms": ["P1 | 0.00 0.00 0.00 | 0.00 0.00 0.00 | 0.54 0.00 | -1.55 -2.10", "Si1 | -0.22 -2.11 0.00 | 0.00 0.06 0.00 | 0.03 0.00 | 3.10 3.09", "Si2 | -1.72 1.25 0.00 | 0.05 -0.03 0.00 | 0.03 0.00 | 3.10 3.09", "Si3 | 1.94 0.87 0.00 | -0.05 -0.03 0.00 | 0.03 0.00 | 3.10 3.09", "N1 | 0.00 0.00 2.78 | 0.00 0.00 0.15 | 0.10 0.00 | -2.33 -2.38", "N2 | 0.00 0.00 -2.78 | 0.00 0.00 -0.15 | 0.10 0.00 | -2.33 -2.38", "Si4 | -0.20 -1.75 2.88 | -0.01 0.02 0.01 | 0.01 0.00 | 3.19 3.18", "Si5 | -1.41 1.05 -2.89 | 0.02 0.00 -0.01 | 0.01 0.00 | 3.18 3.18", "Si6 | -0.20 -1.75 -2.89 | -0.01 0.02 -0.01 | 0.01 0.00 | 3.18 3.18"]}, "curves_in_HSE06": {"columns": "x | Q in u½Å | the cell's energy in eV above its own minimum, of P_N(+1) | of P_N(0). Brackets mark a point that the curve leaves out, as one charge's electrons are changing their state there or before it, and a dash one that wasn't obtained.", "points": ["-2.17 | -2.32 | 2.592 | 5.741", "-1.59 | -1.70 | 1.399 | 3.927", "-1.04 | -1.12 | 0.601 | 2.472", "-0.51 | -0.54 | 0.141 | 1.353", "0.00 | 0.00 | 0.000 | 0.598", "0.25 | 0.27 | 0.034 | 0.337", "0.50 | 0.53 | 0.136 | 0.150", "0.75 | 0.80 | 0.305 | 0.037", "1.00 | 1.07 | 0.540 | 0.000", "1.48 | 1.58 | 1.179 | 0.140", "2.00 | 2.14 | 2.116 | 0.601", "2.52 | 2.70 | 3.313 | 1.402", "3.07 | 3.28 | (4.747) | 2.602"]}, "host_crystal": {"primitive_cell_Å": ["0.0000 0.0000 -2.9061", "3.8027 -6.5865 0.0000", "-7.6055 0.0000 0.0000"], "supercell_matrix": [[0, 2, 1], [0, 1, -1], [-4, -1, 0]], "nearest_image_Å": 13.2, "means_over_directions_in_r²SCAN": {"optical_permittivity": 4.02, "static_permittivity": 7.75, "mean_longitudinal_optical_phonon_meV": 130}, "masses_of_one_band_and_valley_in_HSE06": {"electron": {"density_of_states": 0.71, "harmonic_mean": 0.47}, "hole": {"density_of_states": 1.0, "harmonic_mean": 0.96}}}, "notes_on_the_results": {"notes_with_values_in_HSE06_unless_they_name_another_method": ["P_N(+1) is never the lowest charge (a negative U), by at least 0.04 eV: +2 and 0 are equal at 1.61 eV from the valence band's edge, though their lowest states and its own aren't all on one kind of site.", "This P_N(0) lies 0.43 eV above the lowest that was found at that charge, which lies on site 2 of N's 2 kinds (3 Si at a mean 1.74 Å in the crystal). The level between the two charges' lowest states, which needs a change of site, is at 1.56 eV from the valence band's edge."]}, "run_times": ["HSE06 relaxation and search for lower electronic states in our DFT code, 4 runs (168 atoms): 16 to 26 s each on one H100.", "HSE06 in our DFT code: both charges' relaxations, the points of both curves, and the searches for lower electronic states (168 atoms): 117 s on one H100.", "HSE06 relaxation of the perfect supercell, and band edges in the primitive cell, in our DFT code (168 atoms): 27 s on one H200.", "HSE06 electron–phonon couplings with the band edges in our DFT code (168 atoms): 101 s on one H100.", "DD-r²SCAN in our DFT code: both charges' relaxations, the points of both curves, and the searches for lower electronic states (168 atoms): 165 s on one H100.", "DD-r²SCAN relaxation of the perfect supercell, and band edges in the primitive cell, in our DFT code (168 atoms): 17 s on one H200.", "HISS in our DFT code: both charges' relaxations, the points of both curves, and the searches for lower electronic states (168 atoms): 152 s on one H100.", "HISS relaxation of the perfect supercell, and band edges in the primitive cell, in our DFT code (168 atoms): 37 s on one H200.", "r²SCAN in our DFT code: both charges' relaxations, the points of both curves, and the searches for lower electronic states (168 atoms): 651 s on 32 vCPUs (Intel Xeon).", "r²SCAN relaxation of the perfect supercell, and band edges in the primitive cell, in our DFT code (168 atoms): 12 s on 32 vCPUs (AMD EPYC)."]}